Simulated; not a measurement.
{"formula": "KGdTe2", "space_group": "R-3m", "property": "magnetocrystalline anisotropy and orbital moments", "method": {"name": "r²SCAN with spin–orbit coupling, in the projected form, by second variation, and then self-consistently", "program": "dft", "known_error": "On insulators of Gd and Eu in our tests, the results that passed our checks missed the measured anisotropy by up to 0.4 meV for each such atom. r²SCAN has no unique form for spins that can tilt. On 60 random magnets with small cells, in the DFT code but with older PAW data and coarser k-meshes, the spin–orbit part in its multicollinear form, which we trust less, differed from the projected form's by a median of 21%, and had the other sign for 6."}, "notes": ["These values belong to the calculated collinear order, which may well not be the real one, and another order would have others.", "A half-filled f shell has next to no orbital moment, so its own anisotropy is small. In our tests on gadolinium and on compounds of it and of europium, the results that passed our checks missed the measured anisotropy by up to 0.4 meV for each such atom in insulators, in r²SCAN, and by up to 1.8 in metals, in PBEsol.", "The anisotropy is for 0 K, and includes the dipolar energy. We haven't tested the orbital moments against measurements.", "The remaining notes are on the crystal's structure and ground state.", "The gap in r²SCAN+rVV10 is typically 20 to 30% too narrow, by our tests.", "With spin–orbit coupling a gap in r²SCAN+rVV10 is usually too narrow, so it needn't be nearer the real one than the gap without.", "r²SCAN+rVV10 can choose the wrong magnetic order, or give one to a crystal that really has none."], "structure": {"cell": {"a": 4.501, "c": 24.287}, "sites": [["K", "3a", 0, 0, 0], ["Gd", "3b", 0, 0, 0.5], ["Te", "6c", 0, 0, 0.2378]], "relaxed_in": "r²SCAN+rVV10", "starting_structure": "a measured one from the Crystallography Open Database"}, "values": {"anisotropy_constant_MJ_per_m3": 0.25, "anisotropy_energy_meV_per_magnetic_atom": 0.22, "easy_axis": "[124]", "hard_axis": "[0.50 1 −0.01]", "direction_is_clear_of_the_known_error": false, "orbital_moments_μB": {"spins along [124]": {"Gd": 0.022}, "spins along a": {"Gd": 0.02}}}, "ground_state": {"method": "r²SCAN+rVV10", "program": "dft", "energy_above_hull_meV_per_atom": 0, "magnetic_order": "antiferromagnetic"}, "notes_on_the_results": {"notes": ["In the calculated order, spins are opposed in 2/3 of the Gd–Gd pairs at 4.50 Å. The real crystal's pattern can be another.", "Spin–orbit coupling is added to the collinear state by second variation, and then self-consistently. In r²SCAN the spin moments within atomic spheres are Gd ±7.03 μB. Without spin–orbit coupling, and on a rough k-mesh, the gap is about 1.7 eV. With the coupling, the narrowest in the self-consistent runs is 1.37 eV.", "The easiest direction comes out as [124]. Spins along a cost 0.220 meV per magnetic atom more, and along [0.50 1 −0.01], the hardest, 0.453. The barrier between the first two is K = 0.248 MJ/m³, to within about 0.006 from the k-points and their smearing. K is less than semilocal functionals can miss by for half-filled f shells, so which direction is easier isn't settled. The order has less symmetry than the crystal, and this is for the domain whose spins are reversed by the shortest step along [110] and kept by that along a.", "In meV per magnetic atom, the energy along a less that along [124] is made of +0.267 from spin–orbit coupling in second variation, −0.012 from making it self-consistent and −0.035 from the dipolar fields between the atoms (without a sample's shape). Half the change in each element's spin–orbit energy is K +0.000, Gd +0.156, Te +0.116. That splits what two elements cause together equally between them, and would add up to the first part if second order were exact.", "Orbital moments are means over a site's atoms, projected on orthogonalised (Löwdin) atomic orbitals, in second variation, and positive where parallel to the atom's spin.", "The dipolar part is summed over the spin density of the run without spin–orbit coupling. It leaves out each atom's field on itself, taking an atom to be all the points that lie nearest to it.", "In its projected form, r²SCAN sees the spin density only along the direction that is being tested, so a tilt of the spins away from that direction has no exchange field.", "The finest k-mesh has 1,215 points, with a smearing of 0.05 eV. The directions are compared by their free energies at that smearing. The PAW data and the cutoff, of 429 eV, are the defaults of the DFT code."]}, "run_times": {"this_property": ["r²SCAN single point (8 atoms, 45 k-points, spin-polarised): 9 s on 16 vCPUs (Intel Xeon).", "NumPy and SciPy, dipolar sum over the spin density: 3 s on 16 vCPUs (Intel Xeon).", "r²SCAN single point with force-theorem magnetic anisotropy, continued from the converged state, 2 runs (8 atoms, 45 k-points, spin-polarised): 90 s (360-point k-mesh for the non-self-consistent bands) and 2.6 min (1,215-point k-mesh for the non-self-consistent bands) on 16 vCPUs (Intel Xeon).", "r²SCAN+SOC single point, 4 runs (8 atoms, 360 k-points, non-collinear): 2.3 to 2.7 min each on 16 vCPUs (Intel Xeon), summing to 9.9 min.", "Together these used 3.8 vCPU-hours."]}}